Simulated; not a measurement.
{"material": "monolayer MoS₂ on Pt(100)", "family": "contacts to monolayer semiconductors", "design": {"channel": "MoS2", "contact": "Pt", "face": "(100)"}, "system": "monolayer MoS₂ on Pt(100)", "channel": "MoS₂", "contact": "Pt", "contact_structure": "fcc", "contact_face": "(100)", "method": "One unstrained sheet on a slab of the contact, relaxed in r²SCAN+rVV10 by our DFT code, with 0.1 eV of Gaussian smearing, from a structure that the learned potential PET-MAD had chosen and relaxed. The free sheet's HSE06 band edges, with spin–orbit shifts from r²SCAN in VASP, are placed by the electrostatic potential at the sheet's innermost atoms. The values are the cells' weighted mean.", "check_against_measurements": {"summary": "Against published spectra of 18 monolayers on clean conductors (such as those of Bruix et al.), hole barriers were 0.20 eV off (root mean square, and 0.64 at worst), and the change from one channel to another 0.13 eV off, while three monolayer transistors' electron barriers (Xing et al. and Liu et al.) were 0.16 to 0.63 eV under the calculated ones. The change from one contact to another is much less sure: in those spectra it was 0.23 eV off, no better than predicting no change (0.20), and in devices, mostly of thicker flakes that were calculated as one sheet, it was 0.34 eV off against 0.42, a gain that rests on one laboratory's series, with only 5 of 14 large calculated changes measured at half their size or more. One more measured contact gave no result, as its relaxation didn't settle. A later comparison, with one spectrum each of MoSSe, WSSe, PtTe₂, phosphorene, arsenene and PbI₂ (such as that of Sakano et al.), was worse: their hole barriers were 0.38 eV off (0.73 for phosphorene), and a change of channel 0.41 eV, against 0.73 for predicting none. Beyond those, only the dichalcogenides of Mo and W, PtSe₂, InSe and GaSe were compared. The other properties, the metallic compounds and most of the other contacts weren't.", "properties": {"electron barrier": {"bar": "missed, with an error of 0.23 eV in a change of contact in spectra, against 0.20 for predicting no change, though it met the bar in devices and, over all the spectra, for a change of channel", "least_change_taken_as_resolved": "0.45 eV"}, "hole barrier": {"bar": "missed, with an error of 0.23 eV in a change of contact in spectra, against 0.20 for predicting no change, though it met the bar in devices and, over all the spectra, for a change of channel", "least_change_taken_as_resolved": "0.45 eV"}}, "failed": {"a barrier's change between two contacts, against spectra": "an error in a change of 0.23 eV, against a bar of 0.40 and 0.20 for predicting no change, though it beat that against devices"}}, "limits": "This is an ideal, clean and static contact to an undoped sheet, unlike a metal that is evaporated straight onto one. The free sheet's edges are moved rigidly, which leaves out the contact's screening of the gap and the mixing of their states. Barriers read from transistors can be far lower. Only pure Fe, Co and Ni have spin, and no charge density wave is looked for, though a contact's free top layer can relax into one. The sheet can shift one thin slab's work function by up to about 0.3 eV.", "caution": "Some of these results are doubtful; see the notes after them.", "definitions": "The electron barrier is the sheet's conduction edge less the Fermi level, and the hole barrier the Fermi level less its valence edge. The spacing is between the two facing planes of atoms. The work of separation parts the two without letting either relax.", "free_sheet": {"structure": "2H", "lattice_A": [3.172, 3.172], "ionisation_energy_eV": 6.305, "electron_affinity_eV": 4.228}, "values": {"electron_barrier_eV": 0.924, "hole_barrier_eV": 1.154, "work_function_of_slab_underside_eV": 5.825, "vacuum_level_change_on_adding_sheet_eV": -0.739, "rigid_work_of_separation_J_per_m2": 1.695, "spacing_between_outer_planes_A": 2.225}, "cells": [{"contact_thickness": "5 planes", "contact_strains": [0.0002, -0.0101], "area_A2": 61.01, "weight": 0.5, "values": {"electron_barrier_eV": 0.921, "hole_barrier_eV": 1.157, "work_function_of_slab_underside_eV": 5.817, "vacuum_level_change_on_adding_sheet_eV": -0.73, "rigid_work_of_separation_J_per_m2": 1.678, "spacing_between_outer_planes_A": 2.231}, "largest_force_eV_per_A": 0.007, "structure_from_learned_potential": {"cell_A": [[0.0, 5.495, 0.0], [-11.103, -2.747, 0.0], [0.0, 0.0, 27.35]], "symbols": ["Mo", "S", "S", "Mo", "S", "S", "Mo", "S", "S", "Mo", "S", "S", "Mo", "S", "S", "Mo", "S", "S", "Mo", "S", "S", "Pt", "Pt", "Pt", "Pt", "Pt", "Pt", "Pt", "Pt", "Pt", "Pt", "Pt", "Pt", "Pt", "Pt", "Pt", "Pt", "Pt", "Pt", "Pt", "Pt", "Pt", "Pt", "Pt", "Pt", "Pt", "Pt", "Pt", "Pt", "Pt", "Pt", "Pt", "Pt", "Pt", "Pt", "Pt", "Pt", "Pt", "Pt", "Pt", "Pt"], "positions_A": [[-10.901, 0.964, 18.761], [-10.912, 2.81, 20.32], [-10.905, 2.812, 17.234], [-7.722, 0.978, 18.786], [-7.74, 2.815, 20.35], [-7.761, 2.804, 17.235], [-9.316, 3.743, 18.777], [-9.319, 5.569, 20.344], [-9.264, 5.546, 17.199], [-4.555, 0.996, 18.775], [-4.552, 2.822, 20.343], [-4.606, 2.798, 17.197], [-6.149, 3.724, 18.787], [-6.13, 5.562, 20.35], [-6.11, 5.551, 17.235], [-1.384, 1.01, 18.754], [-1.384, 2.824, 20.33], [-1.382, 2.792, 17.142], [-2.97, 3.711, 18.76], [-2.959, 5.557, 20.319], [-2.964, 5.559, 17.234], [0.024, -0.002, 14.955], [-2.792, -0.002, 14.955], [-5.602, -0.002, 14.968], [-8.386, -0.002, 14.966], [-0.025, 2.743, 14.925], [-2.752, 2.744, 14.92], [-5.491, 2.746, 14.964], [-8.271, 2.745, 14.967], [-9.715, 1.374, 12.945], [-1.388, 4.121, 12.945], [-4.164, 4.121, 12.945], [-6.939, -1.374, 12.945], [-9.715, -1.374, 12.945], [-1.388, 1.374, 12.945], [-4.164, 1.374, 12.945], [-6.939, 1.374, 12.945], [-8.327, 0.0, 10.94], [0.0, 2.747, 10.94], [-2.776, 2.747, 10.94], [-5.552, 2.747, 10.94], [-8.327, 2.747, 10.94], [0.0, 0.0, 10.94], [-2.776, 0.0, 10.94], [-5.552, 0.0, 10.94], [-6.939, -1.374, 8.94], [-9.715, -1.374, 8.94], [-1.388, 1.374, 8.94], [-4.164, 1.374, 8.94], [-6.939, 1.374, 8.94], [-9.715, 1.374, 8.94], [-1.388, 4.121, 8.94], [-4.164, 4.121, 8.94], [-5.552, 2.747, 7.0], [-8.327, 2.747, 7.0], [0.0, 0.0, 7.0], [-2.776, 0.0, 7.0], [-5.552, 0.0, 7.0], [-8.327, 0.0, 7.0], [0.0, 2.747, 7.0], [-2.776, 2.747, 7.0]]}, "structure_after_dft": {"cell_A": [[0.0, 5.495, 0.0], [-11.103, -2.747, 0.0], [0.0, 0.0, 27.35]], "symbols": ["Mo", "S", "S", "Mo", "S", "S", "Mo", "S", "S", "Mo", "S", "S", "Mo", "S", "S", "Mo", "S", "S", "Mo", "S", "S", "Pt", "Pt", "Pt", "Pt", "Pt", "Pt", "Pt", "Pt", "Pt", "Pt", "Pt", "Pt", "Pt", "Pt", "Pt", "Pt", "Pt", "Pt", "Pt", "Pt", "Pt", "Pt", "Pt", "Pt", "Pt", "Pt", "Pt", "Pt", "Pt", "Pt", "Pt", "Pt", "Pt", "Pt", "Pt", "Pt", "Pt", "Pt", "Pt", "Pt"], "positions_A": [[-10.891, 0.956, 18.732], [-10.91, 2.787, 20.295], [-10.914, 2.794, 17.192], [-7.712, 0.959, 18.757], [-7.738, 2.795, 20.312], [-7.776, 2.784, 17.197], [-9.322, 3.717, 18.756], [-9.312, 5.552, 20.302], [-9.253, 5.523, 17.159], [-4.542, 0.97, 18.755], [-4.55, 2.805, 20.302], [-4.61, 2.776, 17.157], [-6.151, 3.706, 18.757], [-6.125, 5.542, 20.312], [-6.089, 5.531, 17.197], [-1.381, 0.979, 18.739], [-1.38, 2.809, 20.285], [-1.379, 2.772, 17.109], [-2.972, 3.703, 18.732], [-2.954, 5.535, 20.294], [-2.951, 5.541, 17.191], [0.043, -0.017, 14.959], [-2.814, -0.016, 14.958], [-5.638, -0.02, 14.968], [-8.406, -0.019, 14.943], [-0.032, 2.732, 14.894], [-2.746, 2.731, 14.893], [-5.474, 2.727, 14.942], [-8.239, 2.726, 14.968], [-9.715, 1.374, 12.919], [-1.388, 4.121, 12.919], [-4.164, 4.121, 12.919], [-6.939, -1.374, 12.919], [-9.715, -1.374, 12.919], [-1.388, 1.374, 12.919], [-4.164, 1.374, 12.919], [-6.939, 1.374, 12.919], [-8.327, 0.0, 10.947], [0.0, 2.747, 10.947], [-2.776, 2.747, 10.947], [-5.552, 2.747, 10.947], [-8.327, 2.747, 10.947], [0.0, 0.0, 10.947], [-2.776, 0.0, 10.947], [-5.552, 0.0, 10.947], [-6.939, -1.374, 8.984], [-9.715, -1.374, 8.984], [-1.388, 1.374, 8.984], [-4.164, 1.374, 8.984], [-6.939, 1.374, 8.984], [-9.715, 1.374, 8.984], [-1.388, 4.121, 8.984], [-4.164, 4.121, 8.984], [-5.552, 2.747, 7.056], [-8.327, 2.747, 7.056], [0.0, 0.0, 7.056], [-2.776, 0.0, 7.056], [-5.552, 0.0, 7.056], [-8.327, 0.0, 7.056], [0.0, 2.747, 7.056], [-2.776, 2.747, 7.056]]}}, {"contact_thickness": "6 planes", "contact_strains": [0.0002, -0.0101], "area_A2": 61.01, "weight": 0.5, "values": {"electron_barrier_eV": 0.926, "hole_barrier_eV": 1.152, "work_function_of_slab_underside_eV": 5.833, "vacuum_level_change_on_adding_sheet_eV": -0.748, "rigid_work_of_separation_J_per_m2": 1.713, "spacing_between_outer_planes_A": 2.219}, "largest_force_eV_per_A": 0.007, "structure_from_learned_potential": {"cell_A": [[0.0, 5.495, 0.0], [-11.103, -2.747, 0.0], [0.0, 0.0, 29.36]], "symbols": ["Mo", "S", "S", "Mo", "S", "S", "Mo", "S", "S", "Mo", "S", "S", "Mo", "S", "S", "Mo", "S", "S", "Mo", "S", "S", "Pt", "Pt", "Pt", "Pt", "Pt", "Pt", "Pt", "Pt", "Pt", "Pt", "Pt", "Pt", "Pt", "Pt", "Pt", "Pt", "Pt", "Pt", "Pt", "Pt", "Pt", "Pt", "Pt", "Pt", "Pt", "Pt", "Pt", "Pt", "Pt", "Pt", "Pt", "Pt", "Pt", "Pt", "Pt", "Pt", "Pt", "Pt", "Pt", "Pt", "Pt", "Pt", "Pt", "Pt", "Pt", "Pt", "Pt", "Pt"], "positions_A": [[-19.646, 0.964, 20.772], [-19.635, 2.81, 22.331], [-19.64, 2.811, 19.245], [-16.475, 0.964, 20.771], [-16.485, 2.81, 22.329], [-16.478, 2.812, 19.245], [-18.06, 3.756, 20.765], [-18.06, 5.571, 22.341], [-18.062, 5.538, 19.154], [-13.295, 0.977, 20.796], [-13.314, 2.816, 22.359], [-13.333, 2.806, 19.246], [-14.889, 3.744, 20.786], [-14.892, 5.57, 22.354], [-14.839, 5.546, 19.205], [-10.128, 0.994, 20.786], [-10.126, 2.822, 22.355], [-10.18, 2.799, 19.21], [-11.723, 3.726, 20.797], [-11.705, 5.564, 22.36], [-11.682, 5.552, 19.244], [0.061, 0.002, 16.974], [-2.722, 0.001, 16.976], [-5.53, -0.006, 16.964], [-8.345, -0.006, 16.966], [-0.05, 2.75, 16.978], [-2.833, 2.748, 16.974], [-5.574, 2.74, 16.933], [-8.301, 2.74, 16.934], [-9.715, 1.374, 14.956], [-1.388, 4.121, 14.956], [-4.164, 4.121, 14.956], [-6.939, -1.374, 14.956], [-9.715, -1.374, 14.956], [-1.388, 1.374, 14.956], [-4.164, 1.374, 14.956], [-6.939, 1.374, 14.956], [-8.327, 0.0, 12.946], [0.0, 2.747, 12.946], [-2.776, 2.747, 12.946], [-5.552, 2.747, 12.946], [-8.327, 2.747, 12.946], [0.0, 0.0, 12.946], [-2.776, 0.0, 12.946], [-5.552, 0.0, 12.946], [-6.939, -1.374, 10.941], [-9.715, -1.374, 10.941], [-1.388, 1.374, 10.941], [-4.164, 1.374, 10.941], [-6.939, 1.374, 10.941], [-9.715, 1.374, 10.941], [-1.388, 4.121, 10.941], [-4.164, 4.121, 10.941], [-5.552, 2.747, 8.94], [-8.327, 2.747, 8.94], [0.0, 0.0, 8.94], [-2.776, 0.0, 8.94], [-5.552, 0.0, 8.94], [-8.327, 0.0, 8.94], [0.0, 2.747, 8.94], [-2.776, 2.747, 8.94], [-4.164, 1.374, 7.0], [-6.939, 1.374, 7.0], [-9.715, 1.374, 7.0], [-1.388, 4.121, 7.0], [-4.164, 4.121, 7.0], [-6.939, -1.374, 7.0], [-9.715, -1.374, 7.0], [-1.388, 1.374, 7.0]]}, "structure_after_dft": {"cell_A": [[0.0, 5.495, 0.0], [-11.103, -2.747, 0.0], [0.0, 0.0, 29.36]], "symbols": ["Mo", "S", "S", "Mo", "S", "S", "Mo", "S", "S", "Mo", "S", "S", "Mo", "S", "S", "Mo", "S", "S", "Mo", "S", "S", "Pt", "Pt", "Pt", "Pt", "Pt", "Pt", "Pt", "Pt", "Pt", "Pt", "Pt", "Pt", "Pt", "Pt", "Pt", "Pt", "Pt", "Pt", "Pt", "Pt", "Pt", "Pt", "Pt", "Pt", "Pt", "Pt", "Pt", "Pt", "Pt", "Pt", "Pt", "Pt", "Pt", "Pt", "Pt", "Pt", "Pt", "Pt", "Pt", "Pt", "Pt", "Pt", "Pt", "Pt", "Pt", "Pt", "Pt", "Pt"], "positions_A": [[-19.649, 0.954, 20.724], [-19.627, 2.786, 22.288], [-19.627, 2.793, 19.187], [-16.464, 0.954, 20.723], [-16.484, 2.785, 22.286], [-16.483, 2.794, 19.186], [-18.056, 3.726, 20.731], [-18.056, 5.556, 22.275], [-18.059, 5.515, 19.093], [-13.284, 0.958, 20.755], [-13.313, 2.794, 22.31], [-13.347, 2.783, 19.195], [-14.894, 3.717, 20.752], [-14.888, 5.552, 22.296], [-14.823, 5.52, 19.152], [-10.116, 0.968, 20.754], [-10.122, 2.805, 22.298], [-10.188, 2.774, 19.157], [-11.726, 3.706, 20.756], [-11.698, 5.542, 22.311], [-11.66, 5.529, 19.194], [0.081, -0.025, 16.952], [-2.69, -0.025, 16.97], [-5.515, -0.02, 16.958], [-8.367, -0.02, 16.959], [-0.087, 2.722, 16.97], [-2.856, 2.723, 16.95], [-5.584, 2.728, 16.909], [-8.294, 2.727, 16.911], [-9.715, 1.374, 14.92], [-1.388, 4.121, 14.92], [-4.164, 4.121, 14.92], [-6.939, -1.374, 14.92], [-9.715, -1.374, 14.92], [-1.388, 1.374, 14.92], [-4.164, 1.374, 14.92], [-6.939, 1.374, 14.92], [-8.327, 0.0, 12.941], [0.0, 2.747, 12.941], [-2.776, 2.747, 12.941], [-5.552, 2.747, 12.941], [-8.327, 2.747, 12.941], [0.0, 0.0, 12.941], [-2.776, 0.0, 12.941], [-5.552, 0.0, 12.941], [-6.939, -1.374, 10.968], [-9.715, -1.374, 10.968], [-1.388, 1.374, 10.968], [-4.164, 1.374, 10.968], [-6.939, 1.374, 10.968], [-9.715, 1.374, 10.968], [-1.388, 4.121, 10.968], [-4.164, 4.121, 10.968], [-5.552, 2.747, 9.005], [-8.327, 2.747, 9.005], [0.0, 0.0, 9.005], [-2.776, 0.0, 9.005], [-5.552, 0.0, 9.005], [-8.327, 0.0, 9.005], [0.0, 2.747, 9.005], [-2.776, 2.747, 9.005], [-4.164, 1.374, 7.073], [-6.939, 1.374, 7.073], [-9.715, 1.374, 7.073], [-1.388, 4.121, 7.073], [-4.164, 4.121, 7.073], [-6.939, -1.374, 7.073], [-9.715, -1.374, 7.073], [-1.388, 1.374, 7.073]]}}], "notes_on_the_results": {"notes": ["the sheet is chemically bound, by over 1 J/m², so mixed states may lie in its gap, and the barriers only say where the free sheet's edges would lie"]}, "run_times": ["starting structure from the learned potential PET-MAD, 2 runs (61 to 69 atoms): 32 to 67 s each on 16 vCPUs (AMD EPYC).", "r²SCAN+rVV10 relaxation in our DFT code, 2 runs (61 to 69 atoms): 546 to 650 s each on 16 vCPUs (AMD EPYC, Intel Xeon).", "r²SCAN+rVV10 single point in our DFT code (61 atoms): 249 s on 16 vCPUs (Intel Xeon).", "r²SCAN+rVV10 single points on the whole and its two parts in our DFT code, 2 runs (61 to 69 atoms): 263 to 436 s each on 16 vCPUs (Intel Xeon).", "r²SCAN+rVV10 single point in our DFT code (69 atoms): 172 s on 60 vCPUs (AMD EPYC)."]}